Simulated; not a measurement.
{"formula": "Ba2NiRh2", "space_group": "Immm", "property": "orbital make-up of the electronic states", "method": {"name": "r²SCAN, with Löwdin's projections of the states", "program": "our DFT code", "known_error": "In our tests on 61 crystals, our DFT code and VASP agreed within 0.05 eV on a centre and 1 point on a share nine times in ten, but another choice of orbitals often changes a share by 10 to 60% of itself, and typically moves a centre by 0.1 eV, or by 0.3 for an early metal's d and 0.7 for a metal's p."}, "notes": ["Our DFT code projects the states on free atoms' orbitals, made orthogonal by Löwdin's method, and our own script averages over energy, so counts and shares are approximate.", "A shell's centre is the mean energy of the middle 80% of its filled states, over all its element's atoms, and its marks are the means around their 10% and 90% points. Its count includes its share of the bonds, so a formally empty shell has one too.", "Energies are from the Fermi level, and states are counted down to −12 eV, or −17 for Ba 5p. A shell may have gaps between its marks, so its centre is a mean and needn't be a level. Weight in a distant band can pull a mark far out, and the centre too.", "Densities of states are of both spins, and are converged to about 5%, except beside narrow peaks and in dips. Those at the Fermi level are averaged over about 0.1 eV, so beside a steep edge they take in its tail.", "The rest of the states lies in shells that aren't named, such as most elements' outer s, or in no orbital, as between the atoms. Most metals' empty p shells aren't projected on, so their neighbours' counts and shares take in part of that weight.", "The empty d shell of Ba is projected on for the shares, and not for the counts.", "The d shell of Ba is wide enough to take in part of the neighbours' states, so its weight at the Fermi level can be too high.", "These states are calculated without spin–orbit coupling, which would split Ba 5p."], "caution": "The crystal's structure or ground state is in some doubt; see the notes after the results.", "values": {"filled_shells": {"Ba 5p": {"electrons_per_atom": 5.9, "centre_eV": -13.63, "lower_mark_eV": -14.3, "upper_mark_eV": -13.1}, "Ni 3d": {"electrons_per_atom": 8.9, "centre_eV": -1.34, "lower_mark_eV": -2.7, "upper_mark_eV": -0.5}, "Rh 4d": {"electrons_per_atom": 8.7, "centre_eV": -2.07, "lower_mark_eV": -3.5, "upper_mark_eV": -0.6}}, "states_at_the_fermi_level_per_eV_per_atom": 0.57, "mean_states_per_eV_per_atom_in_ranges_from_the_fermi_level": {"−1.5 to 0 eV": 1.67, "−0.3 to 0 eV": 0.73, "0 to 0.3 eV": 0.68, "0 to 1.5 eV": 0.69}, "shares_at_the_fermi_level_percent": {"Rh 4d": 46, "Ni 3d": 23, "Ba 5d": 15, "the rest": 15}, "states_at_the_fermi_level_per_eV_per_atom_of_its_element": {"Ba 5d": 0.22, "Ni 3d": 0.67, "Rh 4d": 0.66}}, "structure": {"cell": {"a": 4.432, "b": 5.263, "c": 10.057}, "sites": [["Ba", "4i", 0, 0, 0.3094], ["Ni", "2b", 0, 0.5, 0.5], ["Rh", "4g", 0, 0.2467, 0]], "relaxed_in": "r²SCAN", "starting_structure": "a calculated one from the Alexandria database"}, "ground_state": {"method": "r²SCAN", "program": "our DFT code", "energy_above_hull_meV_per_atom": 76, "magnetic_order": "antiferromagnetic"}, "notes_on_the_results": {"notes": ["Within 1.5 eV of the Fermi level the density of states, per eV and atom and averaged over about 0.1 eV, is highest (2.64) at −1.10 eV. It stays above half of that from −2.98 to −0.33 eV, which reaches beyond those 1.5 eV. Within 1.5 eV of the Fermi level it is lowest (0.42) at +0.70 eV.", "The remaining notes are on the crystal's structure and ground state.", "DFT often gives a metal weak moments that the real one lacks, so this one's may not be real.", "The ground state leaves out spin–orbit coupling, which is strong on Rh, and can change or remove the moments, and with them the order and any gap."]}, "run_times": {"this_property": ["Our DFT code, r²SCAN single point with density of states, 2 runs (10 atoms, 8×8×8 k-mesh, 14×14×14 k-mesh for the density of states, spin-polarised): 3.1 to 3.8 min each on 16 vCPUs (AMD EPYC).", "Of these, the runs added for the analysis of the shells (methods run: r²SCAN) used 61 vCPU-minutes.", "Of these, the runs added for the analysis of the Fermi level (methods run: r²SCAN) used 49 vCPU-minutes.", "A calculation may also rest on runs that weren't added for it."]}}